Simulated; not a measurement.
{"fragment": "CH3Cl", "formula": "CH3Cl", "face": "MnP-type RhSi(011)", "about": "Part of a network of reactions for the thermal atomic layer deposition of RhSi on itself. The slab was cut from the crystal at rev-vdW-DF2's lattice (a = 5.570, b = 3.107, c = 6.393 Å), and is 7.0 Å thick, with its lowest 50% of atoms held and Si outermost. In rev-vdW-DF2 it had the lowest surface energy of 38 endings of 9 low-index faces that aren't polar, each in its smallest cell, at chemical potentials midway between those of the film's equilibria with its two neighbouring solids. In rev-vdW-DF2's tests of this slab with Cl, CO and an adatom, a finer k-mesh than the energies' moved an energy of adsorption by up to 0.02 eV (1.2%), and more held layers by 0.05 eV (3.8%), where the percentages are of those energies' mean size. The film is taken to be this form of the crystal, though it may grow in another, or be amorphous.", "method": "Plane-wave PAW DFT. rev-vdW-DF2 made the structures and vibrations, from starts that learned potentials proposed, and r²SCAN+rVV10, optB88-vdW and RPBE are single points on those structures. optB88-vdW is close kin to rev-vdW-DF2, so their agreement shows little, and RPBE has no dispersion, so it binds large fragments too weakly. A star marks what is adsorbed. Each fragment is alone in its cell on a clean face, where a film that grows is crowded and rough. Energies are electronic, with no zero-point energy unless they say so. The slab is Rh48Si48, with its lowest 48 atoms held, in a cell of 1.58 nm² by 25 Å, with a dipole correction. Its k-mesh is 2×2 shifted for structures and 2×2 shifted for energies, which are extrapolated from a Gaussian smearing of 0.2 eV. Each energy had a search for lower electronic states. rev-vdW-DF2's also tested for a magnet, and the other methods have spin only where it found one. Free molecules and solids were relaxed in rev-vdW-DF2 too, in cells and meshes of their own, and each method has one cutoff for them and the slab. Atoms count as bonded within 1.22 times the sum of their covalent radii plus 0.1 Å, and hollows of different stacking aren't told apart. Wavenumbers are with the slab held still, so by the reduced mass the stretch of a bond to one of its atoms is too low, by up to about half where that atom is much the lighter.", "search": "The learned potential PET-MAD relaxed 40 starts, which were made by docking it at random sites. It then tried 16 changes to the lowest. Another learned potential relaxed 96 more starts. DFT relaxed 5 of the proposed structures.", "known_errors": ["Against 9 binding energies of H, O and small molecules on Ru, Rh and Ir, derived from measurements, the mean absolute error was 0.33 eV (29% of the mean size) in rev-vdW-DF2, 0.49 (43%) in r²SCAN+rVV10, 0.33 (29%) in optB88-vdW and 0.29 (25%) in RPBE. In rev-vdW-DF2, all of them were too strong. RPBE's error is mostly that of NH₃ and two alkanes, which it binds too weakly or not at all. In rev-vdW-DF2, 7 differences between them of over 0.2 eV (0.61 on average) were 25% off, and 100% had the right sign. So rev-vdW-DF2 missed our pass mark (0.2 eV and 25%, with differences under 50% off and 85% right in sign). Trends between faces are barely tested. No measured case had a halogen, a precursor or a large ligand, or was on Mo or a compound.", "A random 75 early fragments were searched again, about three times as hard and from another seed. In rev-vdW-DF2 that found a state over 0.1 eV lower (3% of a mean formation energy) in 6 of them, by at most 0.8 eV. The larger ones among them had had about 50 to 65 starts on PET-MAD, where later ones have 112."], "adsorption_energy_eV": {"reaction": "CH3Cl(g) → CH3Cl*", "rev-vdW-DF2": -0.44, "r²SCAN+rVV10": -0.5, "optB88-vdW": -0.47, "RPBE": 0.07, "range": "0.57 eV, 154% of their mean size (0.06 eV without RPBE)", "signs": "differ, but only by RPBE's"}, "formation_energy_eV": {"reaction": "CH4(g) + HCl(g) → CH3Cl* + H2(g)", "rev-vdW-DF2": 0.41, "r²SCAN+rVV10": 0.44, "optB88-vdW": 0.35, "RPBE": 1.01, "range": "0.66 eV, 119% of their mean size (0.09 eV without RPBE)", "signs": "agree"}, "desorption": {"about": "Whole, by detailed balance with an ideal gas, assuming that every collision sticks with no barrier, on 15 sites a nm². It may react sooner. The adsorbate's atoms vibrate harmonically on a rigid slab, with imaginary modes and those under 50 cm⁻¹ raised to that, which understates the entropy of what is loosely bound.", "°C": [200, 300, 400], "rev-vdW-DF2_zero_point_change_on_adsorbing_eV": 0.02, "free_energy_of_adsorption_at_10_Pa_eV": {"rev-vdW-DF2": [0.61, 0.82, 1.02], "r²SCAN+rVV10": [0.55, 0.75, 0.95], "optB88-vdW": [0.58, 0.78, 0.98]}, "log10_rate_constant_per_s": {"rev-vdW-DF2": [10.6, 11.2, 11.6], "r²SCAN+rVV10": [9.9, 10.6, 11.1], "optB88-vdW": [10.2, 10.9, 11.3], "range": [0.7, 0.6, 0.5]}, "unbound_at_this_structure_or_too_weakly_bound_for_a_rate_in": ["RPBE"]}, "in_rev-vdW-DF2": {"bonded": "Cl to 1 Si", "bonds_to_the_slab_Å": {"Cl5–Si(s)": [2.67]}, "own_bonds_Å": {"C1–H2": 1.09, "C1–H3": 1.09, "C1–H4": 1.1, "C1–Cl5": 1.81}, "bader_charge_e": 0.03, "bader_charges_e": {"C1": 0.1, "H2": 0.07, "H3": 0.06, "H4": 0.07, "Cl5": -0.27}, "work_function_eV": {"clean": 4.84, "with_it": 4.45}, "largest_move_of_a_slab_atom_Å": 0.04, "wavenumbers_cm-1": "16i 46 54 83 92 139 657 994 1002 1317 1405 1414 2952 3055 3089", "poses_and_their_eV_above_it_on_the_structures_mesh": [["Cl to 1 Si", 0.0], ["no bond to the slab", 0.09]], "structure_Å": "C1 0.00 0.00 2.73; H2 -1.00 -0.24 2.36; H3 -0.01 0.32 3.78; H4 0.49 0.73 2.08; Cl5 0.98 -1.52 2.66; Si(s) 1.38 -1.72 0.03"}, "run_times": ["a search for a fragment's poses with the learned potential PET-MAD (101 atoms): 295 s on 16 vCPUs (AMD EPYC).", "relaxations with a learned potential, and not DFT (101 atoms): 15 s on one shared H100.", "rev-vdW-DF2 relaxation of a slab, 6 runs (96 to 101 atoms): 34 to 259 s each on 16 vCPUs (AMD EPYC).", "rev-vdW-DF2 single point on a slab, with a search for lower electronic states, 3 runs (96 to 101 atoms): 30 to 213 s each on 16 vCPUs (AMD EPYC).", "r²SCAN+rVV10 single point on a slab, with a search for lower electronic states, 2 runs (96 to 101 atoms): 138 to 222 s each on 16 vCPUs (AMD EPYC).", "optB88-vdW single point on a slab, with a search for lower electronic states, 2 runs (96 to 101 atoms): 26 to 51 s each on 16 vCPUs (AMD EPYC).", "RPBE single point on a slab, with a search for lower electronic states, 2 runs (96 to 101 atoms): 19 to 31 s each on 16 vCPUs (AMD EPYC).", "rev-vdW-DF2 force constants of an adsorbate by finite differences in the DFT code (101 atoms): 675 s on 16 vCPUs (AMD EPYC)."]}